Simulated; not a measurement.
{"formula": "CsNaThF6", "space_group": "P-3", "property": "spin–orbit splittings at the band edges", "method": {"name": "r²SCAN with spin–orbit coupling", "program": "dft", "known_error": "In our tests on 11 semiconductors with no atom heavier than tellurium, r²SCAN's split-off energies were typically 5% under the measured ones (in Carrier and Wei, arXiv:cond-mat/0403409), while its gaps are usually too narrow, and its spin splittings have had only one test against measurement (Sakano et al., arXiv:1205.3005)."}, "notes": ["The bands, and so the gap, were made self-consistent with spin–orbit coupling, with no atom moved.", "The crystal has an inversion, which with time reversal keeps every level twofold, so no band's spins are split.", "Coordinates of k are in the reciprocal axes of the conventional cell.", "The remaining notes are on the crystal's structure and ground state.", "The gap of a halide in r²SCAN is typically 25 to 35% too narrow, by our tests."], "structure": {"cell": {"a": 6.375, "c": 8.67}, "sites": [["Cs", "2d", "1/3", "2/3", 0.1034], ["Na", "2c", 0, 0, 0.3007], ["Th", "2d", "1/3", "2/3", 0.6102], ["F", "6g", 0.0772, 0.389, 0.414], ["F", "6g", 0.1217, 0.3761, 0.7921]], "relaxed_in": "r²SCAN", "starting_structure": "a guess, made by putting other elements into another crystal's structure, and relaxing or resizing it with learned potentials"}, "values": {"r²SCAN_gap_without_the_coupling_eV": 7.37, "r²SCAN_gap_with_the_coupling_eV": 7.27, "valence_top_at": "near k = (0.61, −0.31, 0.33)", "conduction_bottom_at": "A", "valence_spin_splitting_meV": 0, "valence_spin_splitting_coefficient_α_eV_Å": 0, "conduction_spin_splitting_meV": 0, "conduction_spin_splitting_coefficient_α_eV_Å": 0}, "ground_state": {"method": "r²SCAN", "program": "dft", "energy_above_hull_meV_per_atom": 0, "magnetic_order": "none"}, "notes_on_the_results": {"notes": ["Without the coupling, neither edge is a threefold level that lies clear of the other bands, so no split-off energy is given."]}, "run_times": {"this_property": ["r²SCAN+SOC single point with band energies (18 atoms, 36 k-points, with a search for the band edges over many further k-points): 17 s on 16 vCPUs (AMD EPYC)."]}}